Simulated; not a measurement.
{"formula": "Pd5InBi2", "space_group": "I4/mmm", "property": "relaxed structure and formation energy", "method": {"name": "r²SCAN", "program": "dft", "known_error": "On compounds other than oxides and halides in our tests, it missed measured formation enthalpies by 0.06 eV per atom and volumes by 1.6% on average. Its competing phases and elements may have used any of our builds. Put on one zero, their energies agreed within 0.13 meV per atom in nine of ten, but about one magnetic run in fifty ended in another state."}, "notes": ["A learned potential took the relaxation's first steps, and DFT finished it. No distortion of lower symmetry was looked for, except any that an order of spins or orbitals brings, so the crystal may be unstable against one.", "The values with spin–orbit coupling rest on a further run, with no atom moved. All the others leave it out. In our tests on four compounds of Pb, formation energies lay 0.12 eV per atom below measured enthalpies on average without the coupling, and 0.03 below with it.", "The hull is built from a list of measured and predicted phases of these elements, in the same method. Most of those were relaxed by a learned potential and then loosely by DFT, which in a few left the potential's cell as it was.", "In our tests the cohesive energies of 22 transition metals missed by 0.4 eV per atom on average, and a compound carries its elements' errors in proportion.", "Without spin–orbit coupling, which lowers free atoms of Tl, Pb, Bi and Po, the cohesive energy is too high.", "The states at the Fermi level are averaged over about 0.1 eV.", "A label such as Pd1 counts that element's sites, in the structure's order.", "The formation energy is relative to fcc Pd (ferromagnetic in r²SCAN, unlike the real metal; the moments lower that metal by about 10 meV per Pd atom), tetragonal In and rhombohedral Bi.", "Our list of phases has no other structure of this formula, so none was compared."], "values": {"formation_energy_eV_per_atom": -0.292, "energy_above_hull_meV_per_atom": 108, "cohesive_energy_eV_per_atom": 3.73, "band_gap_eV": 0.0, "states_at_fermi_level_per_eV_per_atom": 0.33, "unenhanced_sommerfeld_coefficient_mJ_per_K2_per_mol_of_atoms": 0.78, "density_g_per_cm3": 11.85, "volume_Å3_per_atom": 18.65, "magnetic_order": "none", "formation_energy_with_spin_orbit_eV_per_atom": -0.252, "band_gap_with_spin_orbit_eV": 0.0, "states_at_fermi_level_with_spin_orbit_per_eV_per_atom": 0.34, "dimensions_of_bonding": 3, "is_polar": false, "nearest_neighbours_Å": {"Pd–In": 2.79, "Pd–Pd": 2.79, "Pd–Bi": 2.85}, "neighbours": {"Pd1": "8 Pd at 2.79 Å and 2 Bi at 3.07 Å", "Pd2": "7 Pd (2 at 2.79, 1 at 2.97 and 4 at 3.35 Å), 2 In at 2.79 Å and 4 Bi (2 at 2.85 and 2 at 3.17 Å)", "In": "8 Pd at 2.79 Å [cube]", "Bi": "9 Pd (4 at 2.85, 1 at 3.07 and 4 at 3.17 Å) and 4 Bi at 3.39 Å"}, "shortest_distances_of_other_pairs_Å": {"In–Bi": 3.59}, "lowest_mixture_of_other_formulas": [{"formula": "PdBi", "space_group": "P6_3/mmc", "share_of_atoms": 0.5, "formation_energy_eV_per_atom": -0.298, "structure_is_from": "the Materials Project"}, {"formula": "Pd3In", "space_group": "I4/mmm", "share_of_atoms": 0.5, "formation_energy_eV_per_atom": -0.503, "structure_is_from": "the Materials Project"}], "energy_above_that_mixture_meV_per_atom": 108}, "structure": {"cell": {"a": 4.733, "c": 13.317}, "sites": [["Pd", "2a", 0, 0, 0], ["Pd", "8g", 0, 0.5, 0.1115], ["In", "2b", 0, 0, 0.5], ["Bi", "4e", 0, 0, 0.2304]], "relaxed_in": "r²SCAN", "before_relaxation": {"source": "a calculated one from the Alexandria database", "space_group": "I4/mmm", "cell": {"a": 4.798, "c": 13.265}, "sites": [["Pd", "2a", 0, 0, 0], ["Pd", "8g", 0, 0.5, 0.1127], ["In", "2b", 0, 0, 0.5], ["Bi", "4e", 0, 0, 0.2334]]}}, "notes_on_the_results": {"notes": ["No lower state came from starting with parallel spins."]}, "run_times": {"relaxation_and_ground_state": ["The learned potential PET-MAD, first guess at the structure, which DFT may not use (8 atoms): 10 s on 4 vCPUs (AMD EPYC).", "r²SCAN single point, 5 runs (8 atoms): from 4 s (243 k-points, light settings) to 15 s (576 k-points) on 4 vCPUs, summing to 50 s.", "r²SCAN relaxation (8 atoms, 243 k-points, 6 steps): 17 s on 4 vCPUs (AMD EPYC).", "r²SCAN relaxation (8 atoms, 576 k-points, 7 steps): 10 s on 16 vCPUs (AMD EPYC).", "r²SCAN single point with band energies (8 atoms, 288 k-points, bands at 153 k-points): 15 s on 4 vCPUs (AMD EPYC).", "r²SCAN single point with density of states (8 atoms, 147 k-points, 1,176-point k-mesh for the density of states): 20 s on 4 vCPUs (Intel Xeon).", "r²SCAN+SOC single point with density of states (8 atoms, 147 k-points, 1,176-point k-mesh for the density of states): 16 s on 16 vCPUs (AMD EPYC).", "Together these used 14 vCPU-minutes."]}}